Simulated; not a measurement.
{"formula": "SiBr4", "space_group": "P2_1/c", "property": "relaxed structure and formation energy", "method": {"name": "r²SCAN+rVV10", "program": "dft", "known_error": "On crystals of molecules or chains in our tests, it missed measured formation enthalpies by 0.07 eV per atom and volumes by 3% on average. Its competing phases and elements may have used any of our builds. Put on one zero, their energies agreed within 0.13 meV per atom in nine of ten, but about one magnetic run in fifty ended in another state."}, "notes": ["A learned potential took the relaxation's first steps, and DFT finished it. No distortion of lower symmetry was looked for, except any that an order of spins or orbitals brings, so the crystal may be unstable against one.", "The hull is built from a list of measured and predicted phases of these elements, in the same method. Most of those were relaxed by a learned potential and then loosely by DFT, which in a few left the potential's cell as it was.", "The cohesive energy is relative to free atoms, and not to free molecules.", "A label such as Br1 counts that element's sites, in the structure's order.", "In a crystal of molecules, the gap in r²SCAN+rVV10 was typically 35 to 45% narrower than by G₀W₀ in our tests."], "structure": {"cell": {"a": 9.997, "b": 6.639, "c": 10.096, "beta": 102.11}, "sites": [["Si", "4e", 0.2515, 0.0746, 0.1382], ["Br", "4e", 0.0788, 0.5801, 0.6973], ["Br", "4e", 0.1929, 0.1126, 0.5828], ["Br", "4e", 0.3044, 0.5813, 0.4645], ["Br", "4e", 0.4287, 0.0711, 0.3087]], "relaxed_in": "r²SCAN+rVV10", "before_relaxation": {"source": "a measured one from the Crystallography Open Database", "space_group": "P2_1/c", "cell": {"a": 10.132, "b": 6.7, "c": 10.239, "beta": 102.66}, "sites": [["Si", "4e", 0.2458, 0.0798, 0.1408], ["Br", "4e", 0.0764, 0.5661, 0.7004], ["Br", "4e", 0.1916, 0.1136, 0.583], ["Br", "4e", 0.2945, 0.5788, 0.4722], ["Br", "4e", 0.4205, 0.0778, 0.3077]]}}, "values": {"formation_energy_eV_per_atom": -0.886, "energy_above_hull_meV_per_atom": 0, "cohesive_energy_eV_per_atom": 3.04, "band_gap_eV": 4.6, "gap_is_direct": false, "least_direct_gap_eV": 4.69, "density_g_per_cm3": 3.52, "volume_Å3_per_atom": 32.76, "magnetic_order": "none", "dimensions_of_bonding": 0, "is_polar": false, "nearest_neighbours_Å": {"Si–Br": 2.19}, "neighbours": {"Si": "4 Br (1 at 2.19 and 3 at 2.20 Å) [SiBr₄ tetrahedron]", "Br1": "1 Si at 2.20 Å", "Br2": "1 Si at 2.20 Å", "Br3": "1 Si at 2.19 Å", "Br4": "1 Si at 2.20 Å"}, "lowest_mixture_of_other_formulas": [{"formula": "SiBr5", "space_group": "P2_1/c", "share_of_atoms": 0.6, "formation_energy_eV_per_atom": -0.722, "structure_is_from": "OQMD"}, {"formula": "SiBr3", "space_group": "C2/m", "share_of_atoms": 0.4, "formation_energy_eV_per_atom": -0.827, "structure_is_from": "the Materials Project"}], "energy_above_that_mixture_meV_per_atom": -123}, "measured": ["Measured at 147 K: a = 10.132 Å, b = 6.700 Å, c = 10.239 Å and β = 102.66° (Wolf et al., Acta Crystallographica B, 2009; COD 2105707). The relaxed volume is 3.4% smaller. In the measured cell, the relaxed fractional coordinates put every atom within 0.15 Å of its measured place.", "Measured on SiBr4 (phase not stated): density 3.292 g/cm³ (194 K, solid).", "Measured on SiBr4 (cubic, Pa-3): density 3.292 g/cm³ (194 K).", "Measured on SiBr4 (phase not stated): density 3.292 g/cm³ (202 K).", "Measured: volume 33.91 Å³/atom (147 K, diffraction)."], "notes_on_the_results": {"notes": ["The strongest bonds, judged by their lengths, form separate SiBr₄ groups, and the shortest contact between those is Br–Br at 3.86 Å.", "The formation energy is relative to diamond Si and solid Br₂.", "Another structure of this formula, a measured one (COD 2105706) in space group Pa-3, lies 2 meV per atom below the crystal, which counts as a tie, and has nearly the same volume.", "No moments survive from a start with parallel spins.", "The band gap is indirect, from the zone-boundary point k = (0.5, 0, 0) to Γ. The least direct gap lies at Γ. Here k is in the reciprocal axes of the conventional cell."]}, "run_times": {"relaxation_and_ground_state": ["r²SCAN+rVV10 single point (20 atoms, 18 k-points, spin-polarised): 8 s on 16 vCPUs (AMD EPYC).", "r²SCAN+rVV10 relaxation, 2 runs (20 atoms): 13 s (54 k-points, 2 steps) and 14 s (18 k-points, 7 steps) on 16 vCPUs (AMD EPYC).", "r²SCAN+rVV10 single point with band energies, 2 runs (20 atoms, 18 k-points): 10 s (bands at 25 k-points) and 13 s (bands at 54 k-points) on 16 vCPUs (AMD EPYC).", "Together these used 15 vCPU-minutes."]}}